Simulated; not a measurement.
{"reaction": "Zr(OMe)3(OtBu) → Zr(OH)(OMe)3 + Me2C=CH2", "what": "Loss of an alkene from OtBu in (tert-butoxo)trimethoxozirconium, in the gas", "ligands": {"OMe": "methoxo", "OtBu": "tert-butoxo", "OH": "hydroxo"}, "about": "Each species is calculated as one uncharged molecule in vacuum, in its lowest form found, whatever its form in a real solid, liquid or vapour. Molecules are chosen to fill series, and some have never been made.", "series": ["Loss of an alkene from OtBu in M(OMe)3(OtBu), in the gas", "Loss of an alkene from X in Zr(OMe)3X, in the gas", "Loss of an alkene from OtBu in Zr(OtBu)Z3, in the gas"], "method": {"program": "The DFT code, in Gaussian basis sets, with all electrons and scalar relativity (X2C).", "structures": "Shapes, conformers and spins were searched with the learned potential OrbMol-v2. The lowest few of each spin were then relaxed in PBE0-D3(BJ), which also gave the harmonic vibrations. That used x2c-TZVPPall on C and H, and the energies' basis on other atoms.", "energies": "Single points on those structures, each with a search for lower electronic states, in x2c-TZVPPall (quadruple zeta from K on) with added diffuse functions, and with no counterpoise correction. Open shells are unrestricted, and so is a singlet where that lowers it. Each species has the spin that is lowest in ωB97M-V, which is the main method. ωB97M(2) is a double hybrid.", "CCSD(T)": "On restricted Hartree–Fock orbitals, in x2c-TZVPPall, plus MP2's change on going to x2c-QZVPPall with added diffuse functions. Hf to Hg instead have cc-pwCVTZ-PP and cc-pwCVQZ-PP, with core potentials. The valence is correlated, with any shells just under it, and the rest is frozen. It isn't extrapolated to a complete basis.", "thermal_terms": "An ideal gas at 1 bar, of rigid rotors with PBE0-D3(BJ)'s unscaled harmonic vibrations. The entropy of modes under about 100 cm⁻¹ is damped by Grimme's formula. Only one conformer counts, so entropies and free energies of floppy molecules are rough. All the methods share these terms, and the spin–orbit shift.", "charges_and_bond_orders": "Intrinsic charges and spin populations come from the DFT code's own form of intrinsic atomic orbitals, and bond orders are Wiberg–Mayer indices in similar orbitals.", "spin_orbit_coupling": "Its shift is that of self-consistent two-component PBE0, in a triple-zeta basis with spin–orbit core potentials on heavy atoms. A light degenerate radical has its first-order lowering instead, and a free F, Cl or Br atom has its hydride's shift plus that lowering (an atom's from the DFT code's built-in PBE atom)."}, "check_against_measurements": "This kind of step is unchecked, as the check had no such case. On 16 measured enthalpies of reductive elimination (of H2, CH4, SiH4 or a halogen, mostly from groups 13 and 14), ωB97M-V is off by a mean of 11 kJ/mol (3.7%), and passes the marks that were set beforehand.", "check_of_the_search": "Of 139 random reactions that were searched again, with 2.5 times the effort and other random starts, 0 of 263 species and 2 of 32 saddles came out over 4 kJ/mol lower. The largest fall in a barrier was 41 kJ/mol (13%). The reaction enthalpies moved by a mean of 0.1 kJ/mol (0.04%). That leaves out 1 whose repeat hadn't ended.", "products_less_reactants": {"enthalpy_at_298_K_kJ_per_mol": {"ωB97M-V": 70.2, "PBE0-D3(BJ)": 77.2, "r²SCAN-D4": 73.9, "ωB97M(2)": 75.2, "CCSD(T)": 72.9}, "agreement": "The 5 values agree on its sign. They span 7 kJ/mol, or 10% of ωB97M-V's.", "its_parts_kJ_per_mol": {"ωB97M-V electronic energy": 81.3, "spin–orbit shift": 0.0, "PBE0-D3(BJ) zero-point energy": -15.2, "heating to 298 K": 4.0}, "PBE0-D3(BJ)_entropy_at_298_K_J_per_mol_K": 196, "ωB97M-V_Gibbs_energy_at_1_bar_kJ_per_mol": {"298 K": 12, "500 K": -29, "700 K": -70}, "D3(BJ)_dispersion's_part_of_PBE0's_value_kJ_per_mol": 13.9}, "barrier": {"path": "One step, in the reactant's spin, in which a hydrogen moves from the alkyl group's second carbon to the ligand's donor atom, whose bond to that group breaks. No other mechanism was searched, and one may be faster.", "search": "It's the lowest found in 48 tries with the learned potential OrbMol-v2, refined in PBE0-D3(BJ). Only the potential's own saddle, which lies close by, was followed downhill to both sides.", "check_against_measurements": "This kind of step is unchecked, as the check had no such case. A check on 9 measured activation energies (of β-hydride elimination from alkyls of B, Al and Ga, and of the decay of SiH4, Si2H6 and GeH4) missed its marks, as only 5 gave a saddle in PBE0. With ωB97M-V added for such saddles, 9 of the same cases give one, and ωB97M-V is off by a mean of 10 kJ/mol (6.3%), and most on Si2H6, whose saddle lies under its products. Its changes between like molecules are 83% off, and too few are clear for a verdict.", "from_the_separate_reactants_to_the_saddle_without_tunnelling": {"enthalpy_at_298_K_kJ_per_mol": {"ωB97M-V": 254.3, "PBE0-D3(BJ)": 246.4, "r²SCAN-D4": 228.5, "ωB97M(2)": 254.4, "CCSD(T)": 261.9}, "agreement": "The 5 values agree on its sign. They span 33 kJ/mol, or 13% of ωB97M-V's.", "its_parts_kJ_per_mol": {"ωB97M-V electronic energy": 273.1, "spin–orbit shift": 0.0, "PBE0-D3(BJ) zero-point energy": -19.3, "heating to 298 K": 0.5}, "PBE0-D3(BJ)_entropy_at_298_K_J_per_mol_K": 4, "ωB97M-V_Gibbs_energy_at_1_bar_kJ_per_mol": {"298 K": 253, "500 K": 252, "700 K": 251}, "D3(BJ)_dispersion's_part_of_PBE0's_value_kJ_per_mol": -4.4}, "saddle_in_PBE0-D3(BJ)": {"imaginary_wavenumber_cm⁻¹": 1477, "breaking": [{"bond": "C–H", "length_Å": 1.245, "order": 0.52}, {"bond": "O–C", "length_Å": 2.18, "order": 0.24}], "forming": [{"bond": "O–H", "length_Å": 1.438, "order": 0.25}], "moving_hydrogen's_intrinsic_charge_e": 0.33, "centre's_intrinsic_charge_e": 1.57, "atoms_Å": "Zr 0.000 0.000 0.000; C -0.705 -0.641 3.172; O -0.303 -0.475 1.861; H -1.299 -1.555 3.290; H 0.161 -0.718 3.841; H -1.317 0.204 3.512; C -1.458 -2.148 -2.056; O -0.743 -1.355 -1.179; H -1.986 -2.948 -1.523; H -2.205 -1.562 -2.606; H -0.794 -2.619 -2.790; C 3.240 -0.180 -0.410; O 1.923 0.248 -0.352; H 3.909 0.651 -0.669; H 3.376 -0.961 -1.168; H 3.575 -0.585 0.552; C -0.986 4.116 -1.077; C 0.283 3.493 -1.092; C 0.824 2.920 -2.345; C 1.208 3.642 0.052; O -0.738 1.699 -0.388; H -1.317 2.983 -0.682; H -1.181 4.834 -0.288; H -1.461 4.308 -2.033; H 1.497 2.087 -2.145; H 1.395 3.717 -2.838; H 0.027 2.611 -3.018; H 1.860 2.776 0.154; H 0.669 3.824 0.979; H 1.832 4.522 -0.156"}}, "rates": {"method": "Transition-state theory for this one path, with no tunnelling or recrossing. It's capped where the step or its reverse would outrun the collisions of hard spheres 5 Å across. It's the forward rate alone, in the high-pressure limit, so a small molecule at a reactor's pressure can be far slower, and a surface far faster. The rates aren't checked against measurements, and an error of 10 kJ/mol changes one 8-fold at 300 °C. The methods share their entropies, whose error can be tenfold too, and isn't in the spread.", "200 °C": {"log10_of_the_rate_per_s": {"ωB97M-V": -14.9, "PBE0-D3(BJ)": -14.0, "r²SCAN-D4": -12.0, "ωB97M(2)": -14.9, "CCSD(T)": -15.7}, "spread_across_methods_in_powers_of_ten": 3.7, "in_ωB97M-V": {"set_by": "the saddle", "ΔH_kJ_per_mol": 255, "log10_of_the_prefactor_of_exp(−ΔH/RT)_per_s": 13.2}}, "300 °C": {"log10_of_the_rate_per_s": {"ωB97M-V": -9.9, "PBE0-D3(BJ)": -9.2, "r²SCAN-D4": -7.5, "ωB97M(2)": -9.9, "CCSD(T)": -10.6}, "spread_across_methods_in_powers_of_ten": 3.0, "in_ωB97M-V": {"set_by": "the saddle", "ΔH_kJ_per_mol": 255, "log10_of_the_prefactor_of_exp(−ΔH/RT)_per_s": 13.3}}, "400 °C": {"log10_of_the_rate_per_s": {"ωB97M-V": -6.4, "PBE0-D3(BJ)": -5.8, "r²SCAN-D4": -4.4, "ωB97M(2)": -6.4, "CCSD(T)": -6.9}, "spread_across_methods_in_powers_of_ten": 2.6, "in_ωB97M-V": {"set_by": "the saddle", "ΔH_kJ_per_mol": 255, "log10_of_the_prefactor_of_exp(−ΔH/RT)_per_s": 13.4}}}, "species": [{"species": "Zr(OMe)3(OtBu)", "name": "(tert-butoxo)trimethoxozirconium", "formula": "C7H18O4Zr", "spin": "singlet", "starts_relaxed": {"by the learned potential": 40, "by DFT, until clearly higher": 2}, "in_PBE0-D3(BJ)": {"bonds_to_the_centre": [{"ligand": "OMe", "count": 3, "distances_Å": {"Zr–O": 1.926}, "bond_order": 0.95, "relaxed_force_constant_N_per_m": 376, "ligand's_intrinsic_charge_e": -0.4}, {"ligand": "OtBu", "count": 1, "distances_Å": {"Zr–O": 1.923}, "bond_order": 0.96, "relaxed_force_constant_N_per_m": 374, "ligand's_intrinsic_charge_e": -0.39}], "angles_degrees": {"O–Zr–O": [109, 110]}, "centre's_charge_e": {"intrinsic": 1.6, "Bader": 2.65}, "dipole_moment_D": 0.26, "highest_filled_level_eV": -7.48, "orbital_gap_eV": 7.17, "zero_point_energy_kJ_per_mol": 653.9, "entropy_at_298_K_J_per_mol_K": 612, "strongest_harmonic_infrared_bands_[cm⁻¹,km/mol]": [[521, 285], [1075, 419], [1214, 1402], [1223, 459], [3000, 388]], "atoms_Å": "Zr 0.000 0.000 0.000; C -1.121 -0.259 3.104; O -0.651 -0.174 1.804; H -2.032 -0.865 3.150; H -0.373 -0.719 3.759; H -1.354 0.736 3.501; C -1.891 -1.768 -2.064; O -1.092 -1.048 -1.192; H -2.265 -1.126 -2.870; H -1.328 -2.590 -2.519; H -2.754 -2.195 -1.542; C 3.152 -0.998 -0.175; O 1.826 -0.607 -0.091; H 3.792 -0.151 -0.447; H 3.282 -1.778 -0.933; H 3.504 -1.394 0.784; C -0.726 3.269 -2.313; C -0.176 3.198 -0.895; C 1.217 3.808 -0.830; C -1.114 3.902 0.077; O -0.085 1.848 -0.523; H -0.819 4.304 -2.647; H -1.710 2.799 -2.359; H -0.061 2.743 -3.001; H 1.614 3.733 0.184; H 1.198 4.861 -1.117; H 1.892 3.277 -1.504; H -0.731 3.818 1.096; H -2.104 3.445 0.042; H -1.212 4.961 -0.171"}}, {"species": "Zr(OH)(OMe)3", "name": "hydroxotrimethoxozirconium", "formula": "C3H10O4Zr", "spin": "singlet", "starts_relaxed": {"by the learned potential": 32, "by DFT, until clearly higher": 1}, "in_PBE0-D3(BJ)": {"bonds_to_the_centre": [{"ligand": "OH", "count": 1, "distances_Å": {"Zr–O": 1.933}, "bond_order": 0.95, "relaxed_force_constant_N_per_m": 285, "ligand's_intrinsic_charge_e": -0.44}, {"ligand": "OMe", "count": 3, "distances_Å": {"Zr–O": 1.922}, "bond_order": 0.96, "relaxed_force_constant_N_per_m": 379, "ligand's_intrinsic_charge_e": -0.4}], "angles_degrees": {"O–Zr–O": [109, 110]}, "centre's_charge_e": {"intrinsic": 1.63, "Bader": 2.67}, "dipole_moment_D": 0.17, "highest_filled_level_eV": -7.56, "orbital_gap_eV": 7.26, "zero_point_energy_kJ_per_mol": 355.4, "entropy_at_298_K_J_per_mol_K": 518, "strongest_harmonic_infrared_bands_[cm⁻¹,km/mol]": [[523, 290], [681, 234], [1214, 1438], [3003, 367], [3069, 238]], "atoms_Å": "Zr 0.000 0.000 0.000; O -0.600 0.401 -1.793; H -0.976 0.635 -2.633; C -1.207 -2.929 0.950; O -0.699 -1.703 0.552; H -1.885 -2.811 1.802; H -1.764 -3.402 0.134; H -0.400 -3.607 1.248; C 3.306 -0.100 0.062; O 1.922 -0.058 0.039; H 3.659 -1.041 0.498; H 3.711 0.725 0.658; H 3.714 -0.020 -0.951; C -1.051 2.319 2.110; O -0.618 1.355 1.215; H -1.636 3.090 1.597; H -1.682 1.875 2.887; H -0.201 2.806 2.600"}}, {"species": "Me2C=CH2", "name": "isobutene", "formula": "C4H8", "smiles": "C=C(C)C", "spin": "singlet"}], "run_times": ["search over shapes, conformers and spins, with the learned potential OrbMol-v2, 3 runs (12 to 30 atoms): 18 to 330 s each on 4 vCPUs (AMD EPYC, Intel Xeon).", "PBE0-D3(BJ) relaxations and vibrations, in the DFT code (30 atoms): 543 s on 16 vCPUs (AMD EPYC).", "single points in four functionals, with PBE0's charges and bond orders, in the DFT code, 2 runs (30 atoms): 178 to 182 s each on 16 vCPUs (AMD EPYC).", "PBE0-D3(BJ) relaxations and vibrations, in the DFT code (18 atoms): 187 s on 8 vCPUs (AMD EPYC).", "single points in four functionals, with PBE0's charges and bond orders, in the DFT code (18 atoms): 103 s on 8 vCPUs (AMD EPYC).", "PBE0-D3(BJ) relaxations and vibrations, in the DFT code (12 atoms): 16 s on 4 vCPUs (AMD EPYC).", "single points in four functionals, with PBE0's charges and bond orders, in the DFT code (12 atoms): 53 s on 4 vCPUs (AMD EPYC).", "PBE0 single points without and with spin–orbit coupling, in the DFT code, 3 runs (18 to 30 atoms): 14 to 61 s each on 8 vCPUs (AMD EPYC).", "CCSD(T) in a triple-zeta basis, and MP2 in a quadruple-zeta one, in the DFT code, 2 runs (30 atoms): 41 to 50 s each on one H200.", "CCSD(T) in a triple-zeta basis, and MP2 in a quadruple-zeta one, in the DFT code (18 atoms): 526 s on 16 vCPUs (AMD EPYC).", "PBE0 single points without and with spin–orbit coupling, in the DFT code (12 atoms): 4 s on 4 vCPUs (AMD EPYC).", "CCSD(T) in a triple-zeta basis, and MP2 in a quadruple-zeta one, in the DFT code (12 atoms): 16 s on 8 vCPUs (AMD EPYC).", "search for the saddle point, with the learned potential OrbMol-v2 (30 atoms): 1,355 s on 4 vCPUs (AMD EPYC).", "PBE0-D3(BJ) saddle search and vibrations, in the DFT code (30 atoms): 257 s on 16 vCPUs (AMD EPYC)."]}